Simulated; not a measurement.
{"material": "amorphous SiO₂/largely crystalline HfO₂ with an oxide layer of 75% Rb and 25% Nb", "family": "dipole layers between amorphous silica and largely crystalline hafnia", "design": {"dopant": "Nb", "codopant": "Rb", "share": 75}, "added_cations_1e14_per_cm2": {"Nb": 1.81, "Rb": 5.44}, "method": "Learned potentials made this structure. NEP89 quenched the two films, and PET-MAD relaxed them, and then, with every mass set to 25 u, melted the middle of the stack at 5000 K, held it at 3200 K for 4.5 ps, cooled it to 1400 K in 9 ps and then to 100 K, and relaxed it. r²SCAN at 500 eV (PAW, Γ point, dipole correction) then relaxed it for up to 12 steps, towards 0.12 eV/Å. Atoms tagged 0 stayed where the potentials put them, and those tagged 2 moved as one body. The undoped stacks' and crystalline oxides' values were calculated beforehand in the DFT code, with the same PAW files. A threshold shift is the vacuum step of a blank, which is the same stack with a layer of HfO₂, less this stack's.", "check_against_measurements": "This method missed its check: for six elements, differences between mean shifts were 0.32 V off, where 0.25 was allowed and predicting no change gives 0.44. That supports a large change's direction, and not its size. The other quantities are unchecked. No measured shift was compared for Nb. No measured shift was compared for Rb.", "limits": "There is no silicon channel, gate metal or fixed charge, and the layer was put at the interface by hand. The potentials have no explicit long-range electrostatics. PET-MAD's energies favour large dipoles more than r²SCAN's do, so it probably exaggerates differences between layers. The slab's free faces can set its gap. The melt's height is fixed by an assumed volume for each oxide, which the added thickness mostly repeats.", "note": "This is one small glass. Its step scatters from glass to glass by 0.6 to 1.2 V, depending on the layer, so only the mean of many is a prediction. A state's shares are as the DFT code divides it among the atoms, and another division would give other shares.", "zero_of_the_shifts": "The blank only adds HfO₂ to HfO₂, which should shift nothing, yet its vacuum step lies 0.26 ± 0.05 V from that of the stack with no layer, for an unknown cause. So the zero of these shifts is unsure by about that much, and those from the blank were mostly more negative than the measured ones.", "threshold_shift_of_all_cells_V": {"mean": -1.664, "standard_error": 0.115, "cells": 126, "mean_from_the_stack_with_no_layer": -1.396}, "r2SCAN": {"vacuum_step_hafnia_less_silica_eV": -0.221, "slab_gap_eV": 3.505, "highest_filled_state_shares": {"O": 0.94, "Si": 0.02, "Hf": 0.02, "Nb": 0.0, "Rb": 0.02}, "lowest_empty_state_shares": {"O": 0.56, "Si": 0.41, "Hf": 0.0, "Nb": 0.01, "Rb": 0.02}, "threshold_shift_V": -1.299, "largest_force_left_eV_per_angstrom": 0.066, "dopants": {"Nb": {"effective_coordination_number": 5.88, "oxygen_bond_angstrom": 2.012, "share_of_its_oxygens_on_Si": 0.38, "share_of_its_oxygens_on_Hf": 0.62}, "Rb": {"effective_coordination_number": 6.15, "oxygen_bond_angstrom": 2.953, "share_of_its_oxygens_on_Si": 0.76, "share_of_its_oxygens_on_Hf": 0.38}}, "Si_O_Si_bridges": 41, "oxygens_on_one_Si": 14, "O_O_bonds": 0}, "structure_from_the_learned_potentials": {"cell_angstrom": [10.5, 10.5, 30.0], "elements": "O Si O Si O O O Si O O Si Si O O Si Si O Si O Si O O O O O O Si O O Si Si O Si O O O O O O O O O Si O Si Si Si Si O O O O O O O O Si Si O O O O Si Si O O Si O O O O Si O O Hf O Hf O O O O O O O Hf Hf O Hf O O O O O O O O O O O Hf O Hf O O O Hf Hf O Hf O Hf O O O O Hf O O O O O Hf Hf Hf O Hf O Hf O O O O O Hf Hf O Hf Hf Hf O Hf O Hf O Nb Rb O O O Rb Rb Nb O O O Rb Rb Rb O O", "tags": "1001101011100111000101100011100111001000000110010111100010001011001111101211211111111112221221112222222121112221222121212221111122212112222111221111111111111111", "positions_angstrom": [[8.547, 9.931, 10.514], [8.084, 5.656, 6.855], [2.458, 1.23, 8.051], [0.549, 1.164, 12.499], [4.152, 6.294, 10.217], [4.621, 7.228, 5.76], [2.524, 2.945, 10.074], [8.967, 0.831, 7.439], [3.696, 7.176, 12.783], [6.871, 5.286, 18.801], [2.838, 3.155, 11.636], [7.81, 8.662, 7.056], [7.625, 8.585, 8.689], [8.551, 7.318, 10.823], [3.196, 6.336, 11.57], [7.037, 9.44, 9.883], [8.011, 5.58, 8.483], [2.859, 3.557, 6.022], [8.404, 7.239, 6.528], [7.424, 7.675, 11.998], [5.014, 1.647, 7.498], [10.012, 5.179, 18.816], [9.574, 1.775, 12.563], [6.356, 9.006, 6.424], [0.539, 3.223, 8.219], [4.599, 8.04, 8.223], [5.885, 2.435, 11.675], [8.755, 4.836, 10.931], [7.104, 6.196, 12.579], [5.016, 5.669, 6.174], [3.93, 6.607, 8.649], [6.346, 8.578, 11.075], [1.237, 7.356, 9.491], [2.896, 4.737, 11.972], [9.648, 1.973, 6.49], [4.716, 5.544, 7.752], [1.639, 2.392, 12.376], [10.43, 6.488, 9.207], [6.643, 5.344, 6.09], [5.637, 10.237, 9.013], [2.336, 6.854, 8.407], [2.965, 3.714, 7.633], [6.07, 1.26, 8.644], [6.324, 3.988, 11.664], [6.766, 0.399, 16.769], [10.417, 3.417, 6.701], [4.815, 8.59, 6.694], [2.912, 6.44, 17.463], [9.85, 0.458, 8.734], [0.585, 0.194, 11.142], [9.164, 7.893, 15.297], [4.25, 2.41, 11.988], [1.792, 7.038, 10.985], [3.967, 4.629, 5.427], [7.546, 1.38, 7.997], [0.984, 8.976, 9.299], [8.279, 9.068, 14.754], [3.644, 0.997, 6.909], [3.87, 9.921, 6.479], [9.304, 4.615, 6.47], [6.697, 1.63, 12.8], [1.226, 3.705, 5.718], [8.931, 6.043, 9.821], [7.681, 4.694, 12.202], [8.76, 9.914, 6.651], [3.258, 1.998, 5.662], [10.178, 10.031, 9.974], [7.408, 1.609, 15.854], [6.021, 1.996, 10.085], [3.467, 6.946, 16.086], [7.108, 9.5, 15.901], [2.073, 2.758, 8.586], [7.24, 0.16, 18.369], [3.242, 9.107, 22.751], [1.392, 9.463, 18.655], [4.05, 5.826, 18.527], [1.49, 7.993, 23.037], [6.789, 2.786, 18.994], [1.555, 7.725, 20.966], [10.061, 10.466, 18.758], [9.95, 2.392, 15.162], [1.267, 9.968, 16.73], [5.118, 5.246, 20.68], [4.763, 3.478, 17.075], [3.274, 6.629, 20.404], [3.006, 1.401, 20.41], [8.42, 10.494, 20.721], [10.24, 0.08, 24.14], [8.489, 4.177, 24.566], [4.988, 4.177, 24.573], [5.001, 1.952, 20.79], [8.492, 1.371, 24.515], [1.492, 9.431, 24.563], [1.68, 5.303, 20.236], [8.416, 2.534, 20.932], [1.371, 2.559, 20.837], [10.239, 9.107, 22.75], [8.489, 9.429, 24.566], [4.989, 6.62, 24.516], [3.241, 5.327, 24.142], [10.237, 1.33, 22.555], [3.242, 0.076, 24.142], [1.487, 6.621, 24.508], [2.51, 7.67, 18.554], [1.486, 1.373, 24.512], [10.386, 6.526, 20.385], [1.244, 3.862, 18.764], [10.016, 2.703, 19.01], [6.74, 0.078, 24.142], [3.242, 3.857, 22.751], [8.488, 2.742, 23.04], [8.516, 7.812, 20.922], [6.736, 3.858, 22.752], [3.242, 1.33, 22.56], [4.99, 9.428, 24.569], [1.046, 1.142, 15.694], [6.734, 6.581, 22.56], [3.14, 0.364, 18.688], [6.737, 9.109, 22.75], [1.42, 0.026, 20.483], [10.24, 6.579, 22.555], [8.488, 7.993, 23.039], [6.738, 5.326, 24.144], [5.117, 4.05, 18.962], [2.955, 1.519, 15.351], [8.448, 4.015, 19.426], [5.042, 7.728, 20.899], [3.644, 1.83, 17.183], [1.493, 4.179, 24.565], [3.241, 6.58, 22.558], [4.993, 1.371, 24.518], [8.396, 5.374, 20.84], [8.491, 6.618, 24.51], [8.552, 9.102, 19.277], [10.211, 1.192, 20.389], [10.241, 3.855, 22.75], [4.99, 7.99, 23.041], [1.492, 2.741, 23.038], [10.241, 5.327, 24.139], [1.789, 5.258, 17.359], [6.876, 1.297, 20.325], [6.935, 7.843, 19.017], [4.989, 2.74, 23.042], [6.738, 1.332, 22.558], [6.689, 6.563, 20.397], [9.809, 5.235, 15.767], [3.264, 3.046, 19.148], [8.187, 3.926, 13.534], [1.562, 2.393, 17.296], [4.208, 4.711, 14.54], [3.404, 9.806, 10.679], [8.433, 1.919, 14.152], [5.174, 0.56, 16.796], [1.049, 0.323, 13.771], [10.262, 7.992, 18.979], [6.25, 6.906, 16.548], [1.403, 8.062, 14.488], [4.612, 9.855, 14.278], [8.87, 0.024, 14.353], [7.554, 8.597, 13.314]]}, "structure_after_r2SCAN": {"cell_angstrom": [10.5, 10.5, 30.0], "elements": "O Si O Si O O O Si O O Si Si O O Si Si O Si O Si O O O O O O Si O O Si Si O Si O O O O O O O O O Si O Si Si Si Si O O O O O O O O Si Si O O O O Si Si O O Si O O O O Si O O Hf O Hf O O O O O O O Hf Hf O Hf O O O O O O O O O O O Hf O Hf O O O Hf Hf O Hf O Hf O O O O Hf O O O O O Hf Hf Hf O Hf O Hf O O O O O Hf Hf O Hf Hf Hf O Hf O Hf O Nb Rb O O O Rb Rb Nb O O O Rb Rb Rb O O", "tags": "1001101011100111000101100011100111001000000110010111100010001011001111101211211111111112221221112222222121112221222121212221111122212112222111221111111111111111", "positions_angstrom": [[8.56, 9.923, 10.506], [8.084, 5.656, 6.855], [2.458, 1.23, 8.051], [0.55, 1.24, 12.365], [4.156, 6.267, 10.197], [4.621, 7.228, 5.76], [2.549, 2.998, 10.053], [8.967, 0.831, 7.439], [3.758, 7.282, 12.67], [7.026, 5.521, 18.422], [2.843, 3.218, 11.619], [7.81, 8.662, 7.056], [7.625, 8.585, 8.689], [8.559, 7.323, 10.8], [3.204, 6.372, 11.538], [7.042, 9.455, 9.872], [8.011, 5.58, 8.483], [2.859, 3.557, 6.022], [8.404, 7.239, 6.528], [7.408, 7.684, 11.943], [5.014, 1.647, 7.498], [10.205, 5.483, 18.38], [9.58, 1.863, 12.32], [6.356, 9.006, 6.424], [0.539, 3.223, 8.219], [4.599, 8.04, 8.223], [5.869, 2.48, 11.621], [8.764, 4.847, 10.897], [7.06, 6.213, 12.515], [5.016, 5.669, 6.174], [3.93, 6.607, 8.649], [6.331, 8.572, 11.027], [1.236, 7.364, 9.48], [2.893, 4.796, 11.977], [9.648, 1.973, 6.49], [4.716, 5.544, 7.752], [1.609, 2.496, 12.319], [10.43, 6.488, 9.207], [6.643, 5.344, 6.09], [5.637, 10.237, 9.013], [2.336, 6.854, 8.407], [2.965, 3.714, 7.633], [6.07, 1.26, 8.644], [6.297, 4.039, 11.575], [6.838, 0.533, 16.506], [10.417, 3.417, 6.701], [4.815, 8.59, 6.694], [3.166, 6.682, 17.053], [9.85, 0.458, 8.734], [0.646, 0.244, 11.045], [9.283, 8.024, 15.123], [4.249, 2.472, 11.958], [1.784, 7.043, 10.971], [3.967, 4.629, 5.427], [7.546, 1.38, 7.997], [0.984, 8.976, 9.299], [8.361, 9.172, 14.584], [3.644, 0.997, 6.909], [3.87, 9.921, 6.479], [9.304, 4.615, 6.47], [6.725, 1.682, 12.699], [1.226, 3.705, 5.718], [8.936, 6.054, 9.801], [7.654, 4.727, 12.119], [8.76, 9.914, 6.651], [3.258, 1.998, 5.662], [10.193, 10.032, 9.958], [7.533, 1.726, 15.637], [5.99, 2.03, 10.046], [3.777, 7.19, 15.699], [7.22, 9.607, 15.737], [2.073, 2.758, 8.586], [7.32, 0.379, 18.088], [3.429, 9.462, 22.299], [1.59, 9.679, 18.38], [4.257, 6.037, 18.131], [1.677, 8.348, 22.584], [7.037, 3.034, 18.545], [1.755, 8.101, 20.472], [10.262, 10.74, 18.351], [10.054, 2.483, 14.896], [1.529, 10.141, 16.438], [5.299, 5.558, 20.286], [4.996, 3.66, 16.734], [3.489, 6.93, 19.956], [3.181, 1.741, 19.999], [8.628, 10.819, 20.307], [10.427, 0.435, 23.687], [8.676, 4.532, 24.113], [5.175, 4.532, 24.121], [5.202, 2.448, 20.31], [8.679, 1.726, 24.062], [1.679, 9.786, 24.111], [1.857, 5.631, 19.817], [8.613, 2.862, 20.497], [1.537, 2.903, 20.386], [10.426, 9.462, 22.298], [8.676, 9.784, 24.113], [5.176, 6.975, 24.064], [3.428, 5.682, 23.689], [10.424, 1.685, 22.103], [3.429, 0.431, 23.69], [1.674, 6.976, 24.056], [2.749, 7.918, 18.119], [1.673, 1.728, 24.06], [10.583, 6.825, 19.944], [1.422, 4.16, 18.352], [10.191, 3.0, 18.559], [6.927, 0.433, 23.69], [3.429, 4.212, 22.298], [8.675, 3.096, 22.587], [8.701, 8.145, 20.487], [6.923, 4.213, 22.3], [3.429, 1.685, 22.107], [5.177, 9.783, 24.117], [1.206, 1.312, 15.445], [6.922, 6.936, 22.108], [3.35, 0.643, 18.349], [6.924, 9.464, 22.297], [1.596, 0.368, 20.113], [10.426, 6.934, 22.103], [8.676, 8.348, 22.587], [6.925, 5.681, 23.691], [5.312, 4.234, 18.642], [3.088, 1.719, 14.999], [8.644, 4.322, 19.003], [5.227, 8.063, 20.438], [3.812, 2.067, 16.808], [1.68, 4.534, 24.113], [3.428, 6.935, 22.106], [5.18, 1.726, 24.066], [8.598, 5.705, 20.402], [8.678, 6.973, 24.057], [8.733, 9.39, 18.871], [10.387, 1.508, 19.952], [10.428, 4.21, 22.298], [5.177, 8.345, 22.588], [1.678, 3.096, 22.586], [10.428, 5.682, 23.686], [2.005, 5.538, 16.913], [7.075, 1.605, 19.918], [7.153, 8.073, 18.561], [5.176, 3.095, 22.59], [6.925, 1.687, 22.106], [6.868, 6.851, 19.962], [10.055, 5.328, 15.358], [3.407, 3.348, 18.724], [8.174, 3.993, 13.448], [1.727, 2.646, 16.936], [4.56, 4.852, 14.277], [3.442, 9.81, 10.822], [8.497, 2.0, 13.962], [5.263, 0.707, 16.462], [1.078, 0.368, 13.597], [10.441, 8.266, 18.542], [6.55, 6.918, 16.145], [1.409, 8.164, 14.325], [4.526, 9.579, 14.359], [8.918, 0.097, 14.087], [7.551, 8.607, 13.239]]}, "run_times": ["melt and quench of 2 cells with the learned potential PET-MAD, 64 runs (160 atoms): 2,134 to 6,205 s each on 4 vCPUs (AMD EPYC, Intel Xeon).", "r²SCAN relaxation, 126 runs (160 atoms): 122 to 906 s each on 16 vCPUs (AMD EPYC, Intel Xeon).", "HSE06 single point, 4 runs (160 atoms): 405 to 897 s each on 16 vCPUs (AMD EPYC, Intel Xeon)."]}